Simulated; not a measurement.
{"formula": "Re2O7", "space_group": "P2_12_12_1", "property": "spin–orbit splittings at the band edges", "method": {"name": "r²SCAN with spin–orbit coupling", "program": "dft", "known_error": "In our tests on 11 semiconductors with no atom heavier than tellurium, r²SCAN's split-off energies were typically 5% under the measured ones (in Carrier and Wei, arXiv:cond-mat/0403409), while its gaps are usually too narrow, and its spin splittings have had only one test against measurement (Sakano et al., arXiv:1205.3005)."}, "notes": ["The bands, and so the gap, were made self-consistent with spin–orbit coupling, with no atom moved.", "Coordinates of k are in the reciprocal axes of the conventional cell.", "The remaining notes are on the crystal's structure and ground state.", "The gap in r²SCAN+rVV10 is typically 20 to 30% too narrow, by our tests.", "With spin–orbit coupling a gap in r²SCAN+rVV10 is usually too narrow, so it needn't be nearer the real one than the gap without."], "caution": "The crystal's structure or ground state is in some doubt; see the notes after the results.", "values": {"r²SCAN_gap_without_the_coupling_eV": 3.17, "r²SCAN_gap_with_the_coupling_eV": 3.06, "valence_top_at": "Γ", "conduction_bottom_at": "near k = (0, 0.17, 0)", "valence_spin_splitting_meV": 0, "valence_spin_splitting_coefficient_α_eV_Å": "under 0.05", "conduction_spin_splitting_meV": 7, "conduction_spin_splitting_coefficient_α_eV_Å": "under 0.05"}, "structure": {"cell": {"a": 5.391, "b": 12.309, "c": 15.021}, "sites": [["Re", "4a", 0.0758, 0.2341, 0.1339], ["Re", "4a", 0.0767, 0.4805, 0.8735], ["Re", "4a", 0.1671, 0.0282, 0.8564], ["Re", "4a", 0.1775, 0.7771, 0.1353], ["O", "4a", 0.018, 0.2563, 0.272], ["O", "4a", 0.0229, 0.5072, 0.738], ["O", "4a", 0.0259, 0.2133, 0.0242], ["O", "4a", 0.0173, 0.4479, 0.9809], ["O", "4a", 0.0471, 0.7296, 0.0404], ["O", "4a", 0.0315, 0.9854, 0.9518], ["O", "4a", 0.0597, 0.294, 0.6551], ["O", "4a", 0.0715, 0.0451, 0.3401], ["O", "4a", 0.2295, 0.0844, 0.6266], ["O", "4a", 0.2349, 0.8341, 0.3611], ["O", "4a", 0.2364, 0.409, 0.3825], ["O", "4a", 0.2124, 0.6214, 0.3415], ["O", "4a", 0.214, 0.8702, 0.6602], ["O", "4a", 0.2612, 0.3457, 0.1339]], "relaxed_in": "r²SCAN+rVV10", "starting_structure": "a measured one from the Crystallography Open Database"}, "ground_state": {"method": "r²SCAN+rVV10", "program": "dft", "energy_above_hull_meV_per_atom": 0, "magnetic_order": "none"}, "notes_on_the_results": {"notes": ["Without the coupling, neither edge is a threefold level that lies clear of the other bands, so no split-off energy is given.", "Spins at the valence edge: the band's two branches lie within 1 meV of each other. Near Γ they have no splitting that is linear in k, or one with a coefficient under 0.05 eV Å. The fit gives about 0.007, which is too small to be resolved here.", "Spins at the conduction edge: the band's two branches lie 7.3 meV apart. The edge lies 0.085 Å⁻¹ from Γ, where time reversal makes them meet, and 1.9 meV lower than the band there. Near Γ they have no splitting that is linear in k, or one with a coefficient under 0.05 eV Å. The fit gives about 0.049, which is too small to be resolved here.", "The remaining notes are on the crystal's structure and ground state.", "The ground state's band edges weren't searched for again with spin–orbit coupling, so its gap with that may be too wide."]}, "run_times": {"this_property": ["r²SCAN single point, 2 runs (72 atoms): 13 s (12 k-points) and 29 s (40 k-points) on 16 vCPUs (AMD EPYC).", "r²SCAN single point with band energies, 2 runs (72 atoms, 12 k-points): 33 s (bands at 16 k-points) and 52 s (bands at 39 k-points) on 16 vCPUs (AMD EPYC).", "r²SCAN+SOC single point with band energies (72 atoms, 12 k-points, with a search for the band edges over many further k-points): 9.9 min on 16 vCPUs (AMD EPYC).", "Together these used 3.2 vCPU-hours."]}}